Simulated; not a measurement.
{"fragment": "SiH3", "formula": "SiH3", "face": "MnP-type RhSi(011)", "about": "Part of a network of reactions for the thermal atomic layer deposition of RhSi on itself. The slab was cut from the crystal at rev-vdW-DF2's lattice (a = 5.570, b = 3.107, c = 6.393 Å), and is 7.0 Å thick, with its lowest 50% of atoms held and Si outermost. In rev-vdW-DF2 it had the lowest surface energy of 38 endings of 9 low-index faces that aren't polar, each in its smallest cell, at chemical potentials midway between those of the film's equilibria with its two neighbouring solids. In rev-vdW-DF2's tests of this slab with Cl, CO and an adatom, a finer k-mesh than the energies' moved an energy of adsorption by up to 0.02 eV (1.2%), and more held layers by 0.05 eV (3.8%), where the percentages are of those energies' mean size. The film is taken to be this form of the crystal, though it may grow in another, or be amorphous.", "method": "Plane-wave PAW DFT. rev-vdW-DF2 made the structures and vibrations, from starts that learned potentials proposed, and r²SCAN+rVV10, optB88-vdW and RPBE are single points on those structures. optB88-vdW is close kin to rev-vdW-DF2, so their agreement shows little, and RPBE has no dispersion, so it binds large fragments too weakly. A star marks what is adsorbed. Each fragment is alone in its cell on a clean face, where a film that grows is crowded and rough. Energies are electronic, with no zero-point energy unless they say so. The slab is Rh48Si48, with its lowest 48 atoms held, in a cell of 1.58 nm² by 22.5 Å, with a dipole correction. Its k-mesh is 2×2 shifted for structures and 2×2 shifted for energies, which are extrapolated from a Gaussian smearing of 0.2 eV. Each energy had a search for lower electronic states. rev-vdW-DF2's also tested for a magnet, and the other methods have spin only where it found one. Free molecules and solids were relaxed in rev-vdW-DF2 too, in cells and meshes of their own, and each method has one cutoff for them and the slab. Atoms count as bonded within 1.22 times the sum of their covalent radii plus 0.1 Å, and hollows of different stacking aren't told apart. Wavenumbers are with the slab held still, so by the reduced mass the stretch of a bond to one of its atoms is too low, by up to about half where that atom is much the lighter.", "search": "The learned potential PET-MAD relaxed 32 starts, which were made by docking it at random sites. It then tried 16 changes to the lowest. Another learned potential relaxed 96 more starts. DFT relaxed 5 of the proposed structures.", "known_errors": ["Against 9 binding energies of H, O and small molecules on Ru, Rh and Ir, derived from measurements, the mean absolute error was 0.33 eV (29% of the mean size) in rev-vdW-DF2, 0.49 (43%) in r²SCAN+rVV10, 0.33 (29%) in optB88-vdW and 0.29 (25%) in RPBE. In rev-vdW-DF2, all of them were too strong. RPBE's error is mostly that of NH₃ and two alkanes, which it binds too weakly or not at all. In rev-vdW-DF2, 7 differences between them of over 0.2 eV (0.61 on average) were 25% off, and 100% had the right sign. So rev-vdW-DF2 missed our pass mark (0.2 eV and 25%, with differences under 50% off and 85% right in sign). Trends between faces are barely tested. No measured case had a halogen, a precursor or a large ligand, or was on Mo or a compound.", "A random 75 early fragments were searched again, about three times as hard and from another seed. In rev-vdW-DF2 that found a state over 0.1 eV lower (3% of a mean formation energy) in 6 of them, by at most 0.8 eV. The larger ones among them had had about 50 to 65 starts on PET-MAD, where later ones have 112."], "formation_energy_eV": {"reaction": "SiH4(g) → SiH3* + 0.5 H2(g)", "rev-vdW-DF2": -1.14, "r²SCAN+rVV10": -1.26, "optB88-vdW": -1.03, "RPBE": -0.59, "range": "0.67 eV, 67% of their mean size (0.23 eV without RPBE)", "signs": "agree"}, "in_rev-vdW-DF2": {"bonded": "Si to 2 Rh; H to 1 Rh", "bonds_to_the_slab_Å": {"Si1–Rh(s)": [2.38, 2.48], "H4–Rh(s)": [1.8]}, "own_bonds_Å": {"Si1–H2": 1.5, "Si1–H3": 1.51, "Si1–H4": 1.65}, "bader_charge_e": 0.22, "bader_charges_e": {"Si1": 2.0, "H2": -0.64, "H3": -0.65, "H4": -0.49}, "work_function_eV": {"clean": 4.84, "with_it": 4.77}, "d_band_centre_of_the_bonded_atoms_when_clean_eV": -2.06, "largest_move_of_a_slab_atom_Å": 0.27, "wavenumbers_cm-1": "96 188 293 363 478 607 718 906 1187 1438 2029 2130", "poses_and_their_eV_above_it_on_the_structures_mesh": [["Si to 2 Rh; H to 1 Rh", 0.0], ["Si to 2 Rh and 1 Si; H to 1 Rh", 0.32], ["Si to 1 Rh and 1 Si; H to 1 Si", 0.46]], "structure_Å": "Si1 0.00 0.00 1.45; H2 0.55 0.98 2.43; H3 -1.12 -0.73 2.15; H4 1.07 -1.25 1.48; Rh(s) -0.59 0.85 -0.69; Rh(s) 1.44 -1.05 -0.27"}, "doubts": ["Some of these results are doubtful; see the notes after them."], "notes_on_the_results": {"doubts": ["In DFT 1 of its 5 starts didn't stay whole, and the lowest of those became SiH2* + H*, so this minimum may be a high and short-lived one, whose energy is no guide to how strongly the face binds it."]}, "run_times": ["a search for a fragment's poses with the learned potential PET-MAD (100 atoms): 201 s on 16 vCPUs (Intel Xeon).", "relaxations with a learned potential, and not DFT (100 atoms): 10 s on one shared H100.", "rev-vdW-DF2 relaxation of a slab, 6 runs (96 to 100 atoms): 34 to 245 s each on 16 vCPUs (AMD EPYC, Intel Xeon).", "rev-vdW-DF2 single point on a slab, with a search for lower electronic states, 3 runs (96 to 100 atoms): 20 to 227 s each on 16 vCPUs (AMD EPYC).", "r²SCAN+rVV10 single point on a slab, with a search for lower electronic states, 2 runs (96 to 100 atoms): 98 to 118 s each on 16 vCPUs (AMD EPYC).", "optB88-vdW single point on a slab, with a search for lower electronic states, 2 runs (96 to 100 atoms): 34 to 48 s each on 16 vCPUs (AMD EPYC, Intel Xeon).", "RPBE single point on a slab, with a search for lower electronic states, 2 runs (96 to 100 atoms): 19 to 47 s each on 16 vCPUs (AMD EPYC, Intel Xeon).", "rev-vdW-DF2 force constants of an adsorbate by finite differences in the DFT code (100 atoms): 463 s on 16 vCPUs (AMD EPYC)."]}